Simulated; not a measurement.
{"material": "amorphous Al₃₇Ta₃₅Hf₂₈ oxide", "nominal_atomic_percent": {"Al": 12.37, "Hf": 9.36, "O": 66.56, "Ta": 11.71}, "how_its_cells_were_made": "The learned potential PET-MAD-S 1.6 cooled 6 melts of about 100 atoms (starting temperature 4100 to 4500 K) at 90 to 99 K/ps, with its pressure corrected to DFT's, to 45% of their starting temperature, and then to 300 K in a few ps. VASP, in r²SCAN+rVV10 without spin, then relaxed each glass's atoms and volume at 0 K. Springs kept the hot anions from pairing. So fast a quench leaves more disorder than a real glass has, and the composition may really crystallise or unmix.", "cell": "Number 5 of 6. One cell's values scatter about the glass's.", "atoms_in_the_cell": {"Al": 13, "Hf": 10, "O": 67, "Ta": 11}, "structure": {"method": "A learned potential's quench, last relaxed in r²SCAN+rVV10 by our DFT code.", "cubic_cell_side_angstrom": 10.878, "positions_angstrom": {"Al": [[1.64, 1.84, 0.39], [2.86, 8.24, 2.09], [5.9, 5.14, 7.7], [9.35, 3.41, 0.83], [8.33, 10.32, 5.06], [0.09, 9.85, 6.07], [8.57, 8.2, 2.54], [8.68, 3.79, 8.45], [0.71, 4.13, 9.17], [3.61, 6.4, 4.33], [2.15, 8.08, 5.61], [5.68, 10.68, 9.08], [2.79, 5.92, 10.66]], "Hf": [[4.66, 2.51, 9.7], [6.91, 5.78, 4.47], [8.78, 6.3, 9.64], [0.03, 10.33, 1.27], [8.19, 0.76, 2.53], [9.96, 5.09, 3.81], [8.05, 1.07, 10.25], [2.2, 0.38, 8.8], [7.22, 2.76, 5.63], [0.64, 2.44, 2.88]], "O": [[4.92, 4.06, 8.61], [8.47, 9.73, 3.37], [3.72, 5.18, 3.17], [10.31, 5.66, 5.79], [8.99, 10.73, 0.73], [2.55, 9.3, 8.74], [1.03, 0.21, 10.51], [6.14, 4.57, 6.0], [4.01, 10.85, 4.51], [4.76, 8.54, 10.35], [10.37, 7.39, 10.16], [1.5, 9.76, 4.99], [9.74, 0.34, 5.83], [7.55, 7.08, 5.94], [7.76, 1.19, 4.48], [2.88, 7.93, 3.87], [5.24, 6.98, 4.8], [3.75, 8.36, 6.5], [10.02, 4.9, 8.74], [6.33, 10.81, 2.22], [0.84, 4.07, 4.12], [2.42, 3.11, 1.77], [4.28, 5.32, 0.53], [1.71, 0.81, 1.89], [0.27, 2.42, 8.82], [0.1, 2.58, 0.77], [4.6, 7.67, 1.86], [6.55, 10.33, 10.57], [9.55, 5.26, 0.57], [6.78, 9.63, 5.61], [10.3, 0.73, 2.82], [2.09, 7.17, 0.86], [8.54, 6.69, 3.51], [1.98, 1.47, 4.26], [7.99, 2.22, 1.22], [1.68, 4.62, 7.83], [8.68, 3.04, 10.01], [3.05, 1.13, 7.06], [9.11, 0.64, 8.67], [8.56, 2.69, 7.09], [2.62, 2.36, 9.91], [4.12, 0.43, 9.5], [1.25, 5.07, 10.61], [5.5, 6.88, 7.73], [5.07, 2.83, 0.71], [7.01, 6.34, 10.63], [6.39, 1.46, 9.07], [5.59, 9.39, 7.92], [7.55, 5.08, 8.33], [8.92, 7.62, 8.12], [5.55, 1.85, 6.18], [2.33, 6.19, 5.55], [0.24, 6.23, 2.7], [4.64, 2.56, 3.63], [8.14, 4.2, 4.52], [3.17, 6.55, 9.11], [10.03, 8.29, 1.55], [3.12, 3.5, 5.69], [3.76, 9.91, 1.94], [0.66, 10.86, 7.46], [0.56, 8.08, 6.57], [6.95, 8.12, 1.68], [0.28, 2.86, 6.29], [6.31, 5.23, 2.5], [1.4, 9.28, 2.37], [9.74, 3.5, 2.63], [9.43, 8.92, 5.53]], "Ta": [[5.79, 6.35, 1.13], [10.3, 1.49, 7.38], [5.79, 8.24, 6.29], [9.57, 7.3, 6.46], [3.97, 8.13, 8.67], [3.82, 1.69, 5.48], [4.16, 3.61, 2.22], [5.57, 9.49, 1.21], [0.14, 6.58, 0.85], [1.52, 4.37, 6.02], [2.45, 10.64, 3.48]]}}, "density": {"method": "The volume that VASP's r²SCAN+rVV10 gave after the learned potential's quench.", "known_error": "It was 4% from the measured density (root mean square) in 45 oxide glasses and dense films.", "g_per_cm3": 6.7}, "thermal_conductivity": {"method": "Calculated by the harmonic theory of Allen and Feldman, in r²SCAN+rVV10 without spin, by our plane-wave PAW DFT code. That relaxed the cell's atoms again at its volume, to 0.003 eV/Å, and found its force constants by perturbation theory, at 500 eV and Γ. They were interpolated to 4×4×4 wavevectors, with the long-ranged forces of the Born charges. A mode's diffusivity sums its couplings to the others by the heat flux, and we gave that sum's delta function a Gaussian's standard deviation of 1.2 meV, which is four spacings of the lower half of the modes. The modes have Bose–Einstein statistics, and the structure is frozen at every temperature. Anharmonicity, the long free paths of sound waves, any electrons' heat and a film's interfaces are left out.", "known_error": "It usually reads low, and it failed its check on films. For about 55 bulk oxide glasses at room temperature, it gave a median 0.8 of the measured value, and 0.65 to 1.1 for eight in ten. About a quarter of those were measured as diffusivities, which we multiplied by our own heat capacities. For 19 oxide and nitride films the median was 0.8 too, but that range was 0.5 to 1.6, and it predicted the changes between one laboratory's films no better than assuming none. In–Zn and In–Ga–Zn oxides read 0.45 to 0.75, and no oxide of Hf or Zr could be checked. Other temperatures are nearly unchecked, and the cold values can be much lower still, as Si₃N₄'s was at 100 K.", "cautions": ["Some of these results are doubtful; see the notes after them."], "at_300_k_w_per_m_k": 0.701, "along_x_y_and_z_at_300_k_w_per_m_k": [0.721, 0.649, 0.734], "by_temperature_w_per_m_k": {"100 K": 0.333, "150 K": 0.464, "200 K": 0.565, "250 K": 0.643, "300 K": 0.701, "400 K": 0.779, "500 K": 0.824, "600 K": 0.852}, "notes_on_the_results": {"cautions": ["In this cell, some interpolated modes away from Γ are imaginary, and are left out."]}}, "dielectric_response": {"method": "Perturbation theory in r²SCAN+rVV10 by our DFT code, on a shifted 2×2×2 mesh, with the ions' part from the harmonic modes at Γ. One soft mode can dominate that part in a cell.", "known_error": "These weren't themselves checked against measurements. In 356 oxide cells both constants were a median 2% above those of a method in VASP, whose static constant erred by about 25% against measured oxides. That one was 1.6 to 1.8 times too high for five of nine films with much La or Zr, and only 0.4 to 0.6 of the four highest measured constants, those of Nb₂O₅, SrTa₂O₆, LaLuO₃ and a bismuth borate.", "electronic_dielectric_constant": 3.71, "static_dielectric_constant": 14.1, "mean_born_charges_e": {"Al": 3.04, "Hf": 4.88, "O": -2.23, "Ta": 5.53}}, "run_times": ["r²SCAN+rVV10 relaxation, perturbation theory with a field and Allen–Feldman sums in our DFT code (101 atoms): 605 s on 16 vCPUs (AMD EPYC)."]}